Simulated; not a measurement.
{"formula": "VIrSi", "space_group": "P-6m2", "property": "orbital make-up of the electronic states", "method": {"name": "r²SCAN, with Löwdin's projections of the states", "program": "our DFT code", "known_error": "In our tests on 61 crystals, our DFT code and VASP agreed within 0.05 eV on a centre and 1 point on a share nine times in ten, but another choice of orbitals often changes a share by 10 to 60% of itself, and typically moves a centre by 0.1 eV, or by 0.3 for an early metal's d and 0.7 for a metal's p."}, "notes": ["Our DFT code projects the states on free atoms' orbitals, made orthogonal by Löwdin's method, and our own script averages over energy, so counts and shares are approximate.", "A shell's centre is the mean energy of the middle 80% of its filled states, over all its element's atoms, and its marks are the means around their 10% and 90% points. Its count includes its share of the bonds, so a formally empty shell has one too.", "Energies are from the Fermi level, and states are counted down to −12 eV, or −17 for V 3d and Si 3p. A shell may have gaps between its marks, so its centre is a mean and needn't be a level. Weight in a distant band can pull a mark far out, and the centre too.", "Densities of states are of both spins, and are converged to about 5%, except beside narrow peaks and in dips. Those at the Fermi level are averaged over about 0.1 eV, so beside a steep edge they take in its tail.", "The rest of the states lies in shells that aren't named, such as most elements' outer s, or in no orbital, as between the atoms. Most metals' empty p shells aren't projected on, so their neighbours' counts and shares take in part of that weight.", "These states are calculated without spin–orbit coupling, which would split Ir 5d."], "caution": "The crystal's structure or ground state is in some doubt; see the notes after the results.", "values": {"filled_shells": {"V 3d": {"electrons_per_atom": 3.9, "centre_eV": -1.89, "lower_mark_eV": -5.4, "upper_mark_eV": -0.3}, "Ir 5d": {"electrons_per_atom": 8.0, "centre_eV": -3.72, "lower_mark_eV": -6.0, "upper_mark_eV": -1.4}, "Si 3p": {"electrons_per_atom": 2.9, "centre_eV": -4.54, "lower_mark_eV": -7.8, "upper_mark_eV": -1.2}}, "states_at_the_fermi_level_per_eV_per_atom": 0.64, "mean_states_per_eV_per_atom_in_ranges_from_the_fermi_level": {"−1.5 to 0 eV": 0.75, "−0.3 to 0 eV": 0.69, "0 to 0.3 eV": 0.53, "0 to 1.5 eV": 0.63}, "shares_at_the_fermi_level_percent": {"V 3d": 65, "Ir 5d": 18, "Si 3p": 10, "the rest": 7}, "states_at_the_fermi_level_per_eV_per_atom_of_its_element": {"V 3d": 1.24, "Ir 5d": 0.34, "Si 3p": 0.2}}, "structure": {"cell": {"a": 4.126, "c": 2.773}, "sites": [["V", "1a", 0, 0, 0], ["Ir", "1d", "1/3", "2/3", 0.5], ["Si", "1f", "2/3", "1/3", 0.5]], "relaxed_in": "r²SCAN", "starting_structure": "a calculated one from the Alexandria database"}, "ground_state": {"method": "r²SCAN", "program": "our DFT code", "energy_above_hull_meV_per_atom": 136, "magnetic_order": "antiferromagnetic"}, "notes_on_the_results": {"notes": ["Within 1.5 eV of the Fermi level the density of states, per eV and atom and averaged over about 0.1 eV, is highest (1.55) at the upper end of that range. Within 1.5 eV of the Fermi level it is lowest (0.37) at +0.55 eV.", "The remaining notes are on the crystal's structure and ground state.", "The crystal lies 136 meV per atom above another structure of this formula, one built by analogy with a form of MnIrSi, in space group Pnma.", "Only some starts reach its moments, and DFT often gives such a metal moments that the real one lacks, so this one's may not be real."]}, "run_times": {"this_property": ["Our DFT code, r²SCAN single point with density of states (6 atoms, 700 k-points, 3,888-point k-mesh for the density of states, spin-polarised): 30 s on 16 vCPUs (AMD EPYC)."]}}